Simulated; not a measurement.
{"formula": "CoNi12Ge3", "space_group": "P4/mmm", "property": "magnetocrystalline anisotropy and orbital moments", "method": {"name": "r²SCAN with spin–orbit coupling, in the projected form, by second variation, summed by tetrahedra", "program": "dft", "known_error": "On 20 ferromagnetic metals in our tests, given their measured structures and orders, it had the measured easy direction for 16 and the anisotropy constant within a factor of two for 10, but another order can reverse its sign. r²SCAN has no unique form for spins that can tilt. On 60 random magnets with small cells, in the DFT code but with smearing, older PAW data and coarser k-meshes, the spin–orbit part in its multicollinear form, which we trust less, differed from the projected form's by a median of 21%, and had the other sign for 6. In the projected form, second variation came within 10% of self-consistent runs for 56 of the 58 of those that had both."}, "notes": ["These values belong to the calculated collinear order, which may well not be the real one, and another order would have others.", "The anisotropy field is 2K/M, the magnetic hardness is √(K/μ₀M²), and the bound on the energy product is for a coercivity as large as that field.", "The anisotropy is for 0 K, and includes the dipolar energy. We haven't tested the orbital moments against measurements.", "An element's sites are numbered as they come in the structure.", "The remaining notes are on the crystal's structure and ground state.", "r²SCAN puts the magnetic metals Cr, Fe and Co too low in energy beside many of their compounds, so one that has been made can seem unstable, most of all where that element is among its competing phases.", "r²SCAN can give a metal moments that are too large, or that the real one lacks, and can choose the wrong order."], "caution": "The crystal's structure or ground state is in some doubt; see the notes after the results.", "values": {"anisotropy_constant_MJ_per_m3": 0.21, "anisotropy_energy_meV_per_magnetic_atom": 0.038, "easy_axis": "c", "direction_is_clear_of_the_k_point_error": true, "anisotropy_field_T": 1.4, "magnetic_hardness_parameter": 1.38, "bound_on_the_energy_product_kJ_per_m3": 27, "spin_magnetisation_T": 0.37, "orbital_moments_μB": {"spins along c": {"Co": 0.082, "Ni1": 0.058, "Ni2": 0.001, "Ni3": 0.008, "Ni4": 0.036, "Ni5": 0.004}, "spins along a": {"Co": 0.085, "Ni1": 0.046, "Ni2": 0.005, "Ni3": 0.017, "Ni4": 0.032, "Ni5": 0.003}}}, "structure": {"cell": {"a": 3.523, "c": 14.105}, "sites": [["Co", "1a", 0, 0, 0], ["Ni", "1c", 0.5, 0.5, 0], ["Ni", "1d", 0.5, 0.5, 0.5], ["Ni", "2h", 0.5, 0.5, 0.2492], ["Ni", "4i", 0, 0.5, 0.1224], ["Ni", "4i", 0, 0.5, 0.3743], ["Ge", "1b", 0, 0, 0.5], ["Ge", "2g", 0, 0, 0.2489]], "relaxed_in": "r²SCAN", "starting_structure": "a calculated one from the Alexandria database"}, "ground_state": {"method": "r²SCAN", "program": "dft", "energy_above_hull_meV_per_atom": 16, "magnetic_order": "ferromagnetic", "kind_of_order_is_decided_in_this_method": false}, "notes_on_the_results": {"notes": ["Spin–orbit coupling is added to the collinear state by second variation. In r²SCAN the spin moments within atomic spheres are Co 2.14, Ni1 0.83, Ni2 0.09, Ni3 0.24, Ni4 0.59, Ni5 0.05 μB. The magnetic atoms are taken to be those of Co, Ni1 and Ni4.", "The easy axis is c. Spins at right angles to it, along a, cost 0.0378 meV per magnetic atom more, so K = 0.208 MJ/m³, to within about 0.034 from the k-points and how they are summed.", "In meV per magnetic atom, the energy along a less that along c is made of +0.056 from spin–orbit coupling in second variation with smearing, −0.005 from removing the smearing and −0.013 from the dipolar fields between the atoms (without a sample's shape). Half the change in each element's spin–orbit energy is Co −0.049, Ni +0.102, Ge +0.004. That splits what two elements cause together equally between them, and would add up to the first part if second order were exact.", "Orbital moments are means over a site's atoms, projected on orthogonalised (Löwdin) atomic orbitals, in second variation, and positive where parallel to the atom's spin.", "The dipolar part is summed over the spin density of the run without spin–orbit coupling. It leaves out each atom's field on itself, taking an atom to be all the points that lie nearest to it.", "In its projected form, r²SCAN sees the spin density only along the direction that is being tested, so a tilt of the spins away from that direction has no exchange field.", "The finest k-mesh has 2,904 points. The directions' energies are summed on it by tetrahedra, which have no smearing but converge more slowly with the k-mesh. The density, the spin and orbital moments and the elements' shares have a Gaussian smearing of 0.1 eV. The PAW data and the cutoff, of 561 eV, are the defaults of the DFT code.", "The remaining notes are on the crystal's structure and ground state.", "The magnetic order is undecided, since the lowest states are too close to rank with confidence."]}, "run_times": {"this_property": ["r²SCAN single point (16 atoms, 363 k-points, spin-polarised): 68 s on 8 vCPUs (Intel Xeon).", "NumPy and SciPy, dipolar sum over the spin density: 11 s on 8 vCPUs (Intel Xeon).", "r²SCAN single point with force-theorem magnetic anisotropy, continued from the converged state (16 atoms, 363 k-points, 2,904-point k-mesh for the non-self-consistent bands, spin-polarised): 13 min on 8 vCPUs (Intel Xeon).", "Together these used 1.8 vCPU-hours."]}}